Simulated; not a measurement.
{"formula": "Mg2Au8Zn", "space_group": "Immm", "property": "Mössbauer parameters", "of": {"nucleus": "197Au"}, "method": {"name": "r²SCAN", "program": "dft", "known_error": "Those of linear gold(I) were 11 to 38% too small, and those of square-planar gold(III) up to 1.9 mm/s off, most of all where the measured one is near zero."}, "notes": ["Spin–orbit coupling is left out, which can move the gradients at and beside Au. In our tests it moved some heavy elements' by next to nothing, and Bi's in Bi₂Se₃ by over half.", "Where the asymmetry is near 1, the signs and Vzz's axis say little."], "caution": "Some of these results are doubtful; see the notes after them.", "values": {"sites": {"Au1": {"isomer_shift_mm_per_s": null, "quadrupole_splitting_mm_per_s": 1.08, "Vzz_1e21_V_per_m2": 9.42, "asymmetry": 0.72, "Vzz_axis": "along b (towards a neighbouring Au)"}, "Au2": {"isomer_shift_mm_per_s": null, "quadrupole_splitting_mm_per_s": -0.77, "Vzz_1e21_V_per_m2": -7.18, "asymmetry": 0.28, "Vzz_axis": "along c"}, "Au3": {"isomer_shift_mm_per_s": null, "quadrupole_splitting_mm_per_s": 1.52, "Vzz_1e21_V_per_m2": 12.9, "asymmetry": 0.82, "Vzz_axis": "at 78° to its shortest bond (to Zn)"}}}, "structure": {"cell": {"a": 4.55, "b": 6.298, "c": 13.462}, "sites": [["Mg", "4i", 0, 0, 0.1916], ["Au", "4g", 0, 0.2329, 0], ["Au", "4j", 0.5, 0, 0.3217], ["Au", "8l", 0, 0.2764, 0.3634], ["Zn", "2c", 0.5, 0.5, 0]], "relaxed_in": "r²SCAN", "starting_structure": "a calculated one from the Alexandria database"}, "ground_state": {"method": "r²SCAN", "program": "dft", "energy_above_hull_meV_per_atom": 31, "magnetic_order": "none"}, "notes_on_the_results": {"notes": ["The parameters are for atoms at rest. Velocities are for the γ ray of 77.3 keV. The splitting has the sign of eQVzz, for the ground level's tabulated quadrupole moment Q of +547 mb (Stone, IAEA, INDC(NDS)-0833, 2021). A site's number counts its element's sites in the structure's order.", "At Au1 the isomer shift comes out as +1.19 mm/s.", "At Au2 the isomer shift comes out as +0.72 mm/s.", "At Au2, a coarser mesh of k-points changes the quadrupole splitting by 0.05 mm/s.", "At Au3 the isomer shift comes out as +2.22 mm/s.", "By Löwdin's projections in the DFT code, Au1's d orbitals hold 9.81 electrons, and dxy + dx²−y² − (dxz + dyz)/2 − dz² is −0.02, with z along the axis of Vzz; Au2's d orbitals hold 9.79 electrons, and dxy + dx²−y² − (dxz + dyz)/2 − dz² is +0.01, with z along the axis of Vzz; Au3's d orbitals hold 9.80 electrons, and dxy + dx²−y² − (dxz + dyz)/2 − dz² is −0.02, with z along the axis of Vzz. These counts move charge from anions to cations, so they compare only between sites with like neighbours, and to about 0.03 electron. A positive imbalance makes Vzz more positive, but uneven p orbitals, which aren't counted, often outweigh it.", "The isomer shift is against a source in Pt, from the density at the nucleus by a straight line that is fitted to the measured shifts of 12 sites. It misses those by nearly a fifth of their range, so the shift isn't given as a value."]}, "run_times": {"this_property": ["r²SCAN single point with electric field gradients (11 atoms, 960 k-points): 55 s on 4 vCPUs (Intel Xeon).", "r²SCAN single point with electric field gradients on a coarser k-mesh as a check (11 atoms, 480 k-points): 68 s on 4 vCPUs (Intel Xeon).", "r²SCAN single point (11 atoms, 480 k-points): 60 s on 4 vCPUs (Intel Xeon).", "Together these used 12 vCPU-minutes."]}}